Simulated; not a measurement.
{"formula": "MgGaVO4", "space_group": "P4_122", "property": "lattice thermal conductivity", "of": {"temperature_K": 600}, "method": {"name": "the phonons' Boltzmann equation with three-phonon, four-phonon and isotope scattering but none by spins, and wave-like tunnelling between branches, on forces from r²SCAN+U", "program": "The DFT code, phono3py 4.13 and FourPhonon 1.3, with our own scripts for the force constants", "known_error": "In our test of r²SCAN near 300 K on 44 crystals that are bonded in three dimensions, it lay typically 13% above single crystals' measured values and 50% above polycrystals', and one in ten was off by a factor of 2. None of those was a metal or a magnet, or held hydrogen."}, "notes": ["The conductivity is a mean over directions, for the perfect lattice as it is at 0 K, whether or not that survives to this temperature.", "The force constants were fitted to the forces in 50 randomly displaced supercells, with Born charges found by perturbation theory with PBEsol+U, on the crystal as relaxed in that, with a U of 2.4 eV on V.", "The forces are those of the antiferromagnetic state that was calculated, at 0 K. Heat that the spins carry is left out, and so is their scattering of phonons. That scattering would lower the lattice's part, above all where the spins are disordered. In our test at 300 K, MnF₂, MnO and MnTe, and NiO and Fe₂O₃ with a U, came out at 0.7 to 1.4 times their measured conductivities, but Cr₂O₃ at 3.4 times.", "The strongest bonds set the cubic forces' share, which says little of a loosely held atom.", "The carriers' medians are weighted by the heat that each mode carries, and that of the free path needn't be the product of the other two. These medians follow whichever modes still carry the heat, so more scattering can raise them.", "Branches are counted from the lowest at each wavevector.", "The phonons' mesh has 245 wavevectors, and a listed mode's share of the heat is that of all its equivalent wavevectors together. The modes nearest Γ also stand for the longer waves that the mesh misses, so their shares, and those of the lowest frequencies, depend on the mesh.", "Tunnelling between branches is in the conductivity, and is left out of the shares of the heat and of the medians.", "The crystal is taken as perfectly ordered, and any mixing of its elements on one kind of site, as in a solid solution, would usually lower the conductivity, and greatly if their masses differ widely.", "An element's sites are numbered in the order in which the structure lists them.", "The heat capacity and the diffusivity too are the vibrations' alone.", "Wavevectors q are in the reciprocal axes of the conventional cell.", "The remaining notes are on the crystal's structure and ground state.", "In our tests on oxides, the gap in r²SCAN with a U missed measured ones by 0.5 eV on average, and was about as often too wide as too narrow.", "r²SCAN+U can choose the wrong magnetic order, or give one to a crystal that really has none."], "structure": {"cell": {"a": 5.863, "c": 8.391}, "sites": [["Mg", "4a", 0, 0.2485, 0], ["Ga", "4c", 0.2486, 0.2486, 0.375], ["V", "4b", 0.5, 0.2501, 0], ["O", "8d", 0.0127, 0.2567, 0.7522], ["O", "8d", 0.2555, 0.4904, 0.9956]], "relaxed_in": "r²SCAN+U (U = 1 eV on V)", "starting_structure": "a calculated one from the Open Quantum Materials Database"}, "values": {"conductivity_W_per_m_K": 14, "conductivity_by_axis_W_per_m_K": {"a": 14, "b": 14, "c": 13}, "isotopically_pure_conductivity_W_per_m_K": 14, "conductivity_in_100_nm_grains_W_per_m_K": 7.8, "conductivity_by_axis_within_one_100_nm_grain_W_per_m_K": {"a": 7.9, "b": 7.9, "c": 7.7}, "frequency_below_which_heat_is_carried_in_100_nm_grains_cm-1": {"50%": 111, "90%": 252}, "percent_of_heat_by_the_lowest_three_branches_in_100_nm_grains": 65, "lattice_thermal_diffusivity_mm2_per_s": 3.7, "isochoric_heat_capacity_MJ_per_m3_K": 3.69, "heat_carriers": {"median_free_path_nm": 60, "median_speed_km_per_s": 4.3, "median_lifetime_ps": 13, "percent_of_heat_capacity_that_carries_half_the_heat": 0.5}, "frequency_below_which_heat_is_carried_cm-1": {"50%": 86, "90%": 174}, "percent_of_heat_by_frequency_cm-1": {"0 to 50": 20, "50 to 100": 41, "100 to 150": 26, "150 to 200": 5, "200 to 250": 3, "250 to 300": 2, "over 300": 3}, "percent_of_heat_by_branch": {"1": 22, "2": 36, "3": 21, "4": 5, "5": 4, "6": 1, "7 to 84": 11}, "modes_that_carry_the_most_heat": [{"branch": 2, "at": "q = (1/7, 0, 0)", "equivalent_wavevectors": 4, "frequency_cm-1": 38, "speed_km_per_s": 4.6, "lifetime_ps": 100, "percent_of_heat": 7.5}, {"branch": 3, "at": "q = (1/7, 0, 0)", "equivalent_wavevectors": 4, "frequency_cm-1": 69, "speed_km_per_s": 8.2, "lifetime_ps": 26, "percent_of_heat": 6.0}, {"branch": 3, "at": "q = (1/7, 0, 1/5)", "equivalent_wavevectors": 8, "frequency_cm-1": 93, "speed_km_per_s": 7.9, "lifetime_ps": 14, "percent_of_heat": 5.0}, {"branch": 1, "at": "q = (0, 0, 1/5)", "equivalent_wavevectors": 2, "frequency_cm-1": 36, "speed_km_per_s": 4.5, "lifetime_ps": 110, "percent_of_heat": 3.6}, {"branch": 2, "at": "q = (0, 0, 1/5)", "equivalent_wavevectors": 2, "frequency_cm-1": 36, "speed_km_per_s": 4.5, "lifetime_ps": 100, "percent_of_heat": 3.6}, {"branch": 2, "at": "q = (1/7, 1/7, 1/5)", "equivalent_wavevectors": 8, "frequency_cm-1": 67, "speed_km_per_s": 4.7, "lifetime_ps": 31, "percent_of_heat": 3.5}, {"branch": 1, "at": "q = (1/7, 1/7, 0)", "equivalent_wavevectors": 4, "frequency_cm-1": 53, "speed_km_per_s": 4.5, "lifetime_ps": 54, "percent_of_heat": 3.1}, {"branch": 2, "at": "q = (1/7, 1/7, 0)", "equivalent_wavevectors": 4, "frequency_cm-1": 57, "speed_km_per_s": 4.7, "lifetime_ps": 47, "percent_of_heat": 3.0}], "heat_capacity_weighted_anharmonic_linewidth_percent_of_frequency": 1.8, "cubic_forces_at_classical_thermal_displacements_percent_of_harmonic": 22, "four_phonon_percent_of_heat_carrying_phonons_scattering": 5, "tunnelling_percent_of_conductivity": 7}, "ground_state": {"method": "r²SCAN+U", "program": "dft", "energy_above_hull_meV_per_atom": 0, "magnetic_order": "antiferromagnetic"}, "notes_on_the_results": {"notes": ["The conductivity would be 5% higher without four-phonon scattering, and unchanged in the relaxation-time approximation.", "Our own correction for the longest sound waves, which phono3py's mesh samples poorly, gives 17% of the conductivity.", "The grains' walls are taken to scatter every phonon. The conductivity in grains includes 0.89 W/(m K) of tunnelling, which was calculated again with the walls' scattering added to the modes' widths. The values by axis within one grain include tunnelling.", "Tunnelling isn't calculated again for the mean values without four-phonon scattering and with one isotope of each element, but is held at 0.88 W/(m K).", "By the fitted force constants, the lowest optical mode at Γ is 141 cm⁻¹, moving the atoms mostly perpendicular to c, with 54% of its kinetic energy on Ga, 21% on V and 18% on O; and the lowest mode of the waves that double the cell, at Z, is 87 cm⁻¹, moving the atoms mostly perpendicular to c, with 35% of its kinetic energy on Ga, 29% on O (15% on O2 and 14% on O1), 25% on V and 12% on Mg. A mode can be low because its atoms are heavy, so these shares needn't show which atom is held most loosely.", "A separate calculation of its harmonic spectrum, by frozen waves, found no imaginary mode at its own wavevectors."]}, "run_times": {"this_property": ["Drawing of randomly displaced supercells: 2 s on 4 vCPUs (AMD EPYC).", "r²SCAN+U single point, 54 runs (spin-polarised): from 51 s (112 atoms, 4 k-points) to 12 min (140 atoms, 12 k-points) on 16 vCPUs (AMD EPYC), summing to 2.7 h.", "PBEsol+U single point, 3 runs (28 atoms, spin-polarised): from 22 s (36 k-points) to 93 s (150 k-points) on 4 vCPUs (Intel Xeon 6975P-C), summing to 2.4 min.", "PBEsol+U search for the lowest filling of the orbitals (28 atoms, 8 k-points, spin-polarised, light settings): 96 s on 4 vCPUs (Intel Xeon 6975P-C).", "PBEsol+U relaxation (28 atoms, 36 k-points, spin-polarised, 5 steps): 98 s on 4 vCPUs (Intel Xeon Platinum 8259CL).", "PBEsol+U single point with band energies (28 atoms, 150 k-points, bands at 106 k-points, spin-polarised): 5 s on one H100 GPU.", "PBEsol+U single point with band energies (28 atoms, 150 k-points, bands at 45 k-points, spin-polarised): 3.8 min on 4 vCPUs (Intel Xeon Platinum 8259CL).", "PBEsol+U DFPT permittivity and Born charges with their ground state (28 atoms, 64 k-points, 64-point k-mesh for the field's response in a reduced basis, spin-polarised): 7.6 min on 16 vCPUs (AMD EPYC).", "phono3py and FourPhonon, phonon Boltzmann transport with three-phonon scattering and randomly sampled four-phonon processes, after a fit of force constants to given forces (28 atoms, 245 three-phonon q-points): 5.2 min on 16 vCPUs (AMD EPYC).", "Together these used 48 vCPU-hours and 5 s of an H100."]}}